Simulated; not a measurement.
{"formula": "Pd12Cu3Ag", "space_group": "P4/mmm", "property": "orbital make-up of the electronic states", "method": {"name": "r²SCAN, with Löwdin's projections of the states", "program": "our DFT code", "known_error": "In our tests on 61 crystals, our DFT code and VASP agreed within 0.05 eV on a centre and 1 point on a share nine times in ten, but another choice of orbitals often changes a share by 10 to 60% of itself, and typically moves a centre by 0.1 eV, or by 0.3 for an early metal's d and 0.7 for a metal's p."}, "notes": ["Our DFT code projects the states on free atoms' orbitals, made orthogonal by Löwdin's method, and our own script averages over energy, so counts and shares are approximate.", "A shell's centre is the mean energy of the middle 80% of its filled states, over all its element's atoms, and its marks are the means around their 10% and 90% points. Its count includes its share of the bonds, so a formally empty shell has one too.", "Energies are from the Fermi level, and states are counted down to −12 eV. A shell may have gaps between its marks, so its centre is a mean and needn't be a level. Weight in a distant band can pull a mark far out, and the centre too.", "Densities of states are of both spins, and are converged to about 5%, except beside narrow peaks and in dips. Those at the Fermi level are averaged over about 0.1 eV, so beside a steep edge they take in its tail.", "The rest of the states lies in shells that aren't named, such as most elements' outer s, or in no orbital, as between the atoms. Most metals' empty p shells aren't projected on, so their neighbours' counts and shares take in part of that weight."], "structure": {"cell": {"a": 3.872, "c": 15.426}, "sites": [["Pd", "1a", 0, 0, 0], ["Pd", "1b", 0, 0, 0.5], ["Pd", "2g", 0, 0, 0.2453], ["Pd", "4i", 0, 0.5, 0.1227], ["Pd", "4i", 0, 0.5, 0.3678], ["Cu", "1c", 0.5, 0.5, 0], ["Cu", "2h", 0.5, 0.5, 0.2455], ["Ag", "1d", 0.5, 0.5, 0.5]], "relaxed_in": "r²SCAN", "starting_structure": "a calculated one from the Alexandria database"}, "values": {"filled_shells": {"Pd 4d": {"electrons_per_atom": 9.3, "centre_eV": -2.57, "lower_mark_eV": -4.7, "upper_mark_eV": -0.6}, "Cu 3d": {"electrons_per_atom": 9.8, "centre_eV": -2.02, "lower_mark_eV": -3.7, "upper_mark_eV": -0.7}, "Ag 4d": {"electrons_per_atom": 9.8, "centre_eV": -4.33, "lower_mark_eV": -5.3, "upper_mark_eV": -1.9}}, "states_at_the_fermi_level_per_eV_per_atom": 1.13, "mean_states_per_eV_per_atom_in_ranges_from_the_fermi_level": {"−1.5 to 0 eV": 1.83, "−0.3 to 0 eV": 0.98, "0 to 0.3 eV": 0.82, "0 to 1.5 eV": 0.39}, "shares_at_the_fermi_level_percent": {"Pd 4d": 89, "Cu 3d": 2, "the rest": 8}, "states_at_the_fermi_level_per_eV_per_atom_of_its_element": {"Pd 4d": 1.34, "Cu 3d": 0.14, "Ag 4d": 0.065}}, "ground_state": {"method": "r²SCAN", "program": "our DFT code", "energy_above_hull_meV_per_atom": 5, "magnetic_order": "none"}, "notes_on_the_results": {"notes": ["Within 1.5 eV of the Fermi level the density of states, per eV and atom and averaged over about 0.1 eV, is highest (3.00) at −0.65 eV. Within 1.5 eV of the Fermi level it is lowest (0.21) at +0.80 eV."]}, "run_times": {"this_property": ["Our DFT code, r²SCAN single point with density of states (16 atoms, 243 k-points, 1,445-point k-mesh for the density of states): 25 s on 16 vCPUs (AMD EPYC)."]}}